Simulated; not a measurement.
{"formula": "Sc2In4O9", "space_group": "P-3c1", "property": "point defect", "of": {"defect": "In vacancy", "site": ["In", "4d", "1/3", "2/3", 0.0233]}, "method": {"name": "HSE06 supercell at one k-point, with the atoms held where r²SCAN left them after a search in PBEsol, and corrected for its size", "program": "VASP 6.6.1, with our DFT code for the band gap and the permittivities, and pydefect 0.10.1 for the correction", "known_error": "This sort of defect wasn't checked systematically, but donors' levels deeper than 0.1 eV were 0.3 eV from measured ones on average, and anion vacancies' 0.5 eV; it binds localised holes less deeply than our study in r²SCAN, by up to 2 eV in the widest gaps."}, "notes": ["At a charge of −1 or above, the vacancy's holes can bond the anions around it in many ways. So further starting structures brought those anions together, or moved one towards the empty site. The most promising new structures, if any, were also relaxed in r²SCAN, and count where it finds them clearly lower. A still lower one isn't ruled out.", "Only the nearest neighbours are listed, so longer bonds may be left out.", "The remaining notes are on the crystal's structure and ground state.", "The gap in r²SCAN is typically 20 to 30% too narrow, by our tests."], "caution": "Some of these results are doubtful; see the notes after them.", "values": {"host_band_gap_eV": 4.01, "stable_charges": [3, 2, 1, 0, -1, -3], "further_charges_may_be_stable": true, "transition_levels": [{"charges": "+3/+2", "above_valence_band_eV": 0.82, "below_conduction_band_eV": 3.19}, {"charges": "+2/+1", "above_valence_band_eV": 1.17, "below_conduction_band_eV": 2.84}, {"charges": "+1/0", "above_valence_band_eV": 1.41, "below_conduction_band_eV": 2.6}, {"charges": "0/-1", "above_valence_band_eV": 1.52, "below_conduction_band_eV": 2.49}, {"charges": "-1/-3", "above_valence_band_eV": 1.68, "below_conduction_band_eV": 2.33}]}, "structure": {"cell": {"a": 5.441, "c": 14.524}, "sites": [["Sc", "4c", 0, 0, 0.1448], ["In", "4d", "1/3", "2/3", 0.0233], ["In", "4d", "1/3", "2/3", 0.3096], ["O", "6f", 0.2903, 0, 0.25], ["O", "12g", 0.0359, 0.3604, 0.9161]], "relaxed_in": "r²SCAN", "starting_structure": "a calculated one from the Alexandria database"}, "ground_state": {"method": "r²SCAN", "program": "our DFT code", "energy_above_hull_meV_per_atom": 41, "magnetic_order": "none"}, "notes_on_the_results": {"notes": ["Charges from +3 to −3 were calculated, in a supercell of 120 atoms whose images lie 10.9 Å apart. There, at one mean-value k-point, away from Γ, VASP relaxed 51 defect structures with PBEsol, and then, with r²SCAN, the best at each charge that the defect held. A relaxation stops, often at its first step in the second functional, once it is predicted to gain under 4 meV more in the first or 8 meV in the second, and that gain is counted. One that runs out of steps may have up to 50 meV left. The size correction (after Kumagai and Oba) uses a static permittivity of 13.3 to 15.8 by axis. Of two sites it is on the one that is lowest at a charge of −3, by 0.22 eV in PBEsol. Its other charges were started only there, and on another site its levels may differ.", "VASP then ran HSE06 on eight of the defect's structures and on the perfect cell, with the atoms held. Those are the states that were stable in r²SCAN or might become so, and the hybrid hasn't tested any other charge. The valence-band top is the perfect cell's highest level, moved by r²SCAN's step from its k-point to the true top, and the gap of 4.0 eV is HSE06's by our DFT code.", "A hybrid can put a charge's structures and spins in another order than r²SCAN does, and tends to favour bonds between anions. So any other one that r²SCAN had relaxed was to be repeated too, if by r²SCAN's differences of energy it would come within 0.2 eV of being stable in HSE06, or within 0.8 eV where it has more such bonds than r²SCAN's choice. That added one run, at a charge of +1. For the charge of +1, a state with one more such bond and no unpaired electron lies 0.07 eV below the first one that HSE06 ran, and takes its place. r²SCAN had put it 0.14 eV above its own choice.", "As the Fermi level rises through the gap, the defect's charge goes from +3 to +2, then +1, then 0, then −1, then −3. (+3/+2) lies 0.82 eV above the valence-band top and 3.19 eV below the conduction-band bottom. (+2/+1) lies 1.17 eV above the valence-band top and 2.84 eV below the conduction-band bottom. (+1/0) lies 1.41 eV above the valence-band top and 2.60 eV below the conduction-band bottom. (0/−1) lies 1.52 eV above the valence-band top and 2.49 eV below the conduction-band bottom. (−1/−3) lies 1.68 eV above the valence-band top and 2.33 eV below the conduction-band bottom. It takes more than one electron at once, but there the charge −2 lies 0.04 eV higher, so near that a negative U isn't shown.", "Counting from the valence-band top, the study from r²SCAN's energies, in the same gap, has (+3/+2) at 0.51 eV; (+2/+1) at 1.12 eV; (+1/−2) unsettled at 1.40 eV; (−2/−3) at 1.91 eV. That study's energy at a charge of −2 isn't plain r²SCAN's, whose self-interaction tends to spread a carrier. The trapped hole's energy is taken from its orbital, as calculated in the same structure without that carrier.", "At a charge of −3, its 6 nearest O (at first 2.13 to 2.26 Å away) move about 0.2 Å outwards. At a charge of −1, one O atom nearby moves 1.1 Å, and then has 1 O at 1.49 Å, while one other O atom moves 0.6 Å. At a charge of 0, with one unpaired electron and 93% of the atoms' spin on two O, one O atom nearby moves 1.2 Å, and then has 1 O at 1.36 Å. At a charge of +1, one O atom nearby moves 2.1 Å, into the empty site, and then has 2 O at 1.47 Å. At a charge of +2, with one unpaired electron and 76% of the atoms' spin on two O, one O atom nearby moves 2.1 Å, into the empty site, and then has 2 O at 1.37 to 1.40 Å. At a charge of +3, one O atom nearby moves 2.3 Å, into the empty site, and then has 2 O at 1.43 Å, while one other O atom moves 1.4 Å, and 4 atoms have between them formed 3 O–O bonds of 1.43 to 1.48 Å.", "At a charge of +2, HSE06 leaves a force of 2.3 eV/Å, net of any in the perfect cell, on an atom, so that state might gain up to some tenths of an eV by relaxing. With self-interaction taken out, the study in r²SCAN traps a hole 1.91 eV from the valence-band top, at a charge of −2. Methods can differ by half an eV or more on such a carrier, even on one structure.", "The charge 0 is stable by only 0.06 eV, which is within this method's error, so it may not be stable at all. HSE06 often makes so wide a gap too narrow, by a few tenths of an eV or, in the widest, by over 2 eV, so levels may lie further from one edge or both than is given, and one just inside the true gap may be missed."]}, "run_times": {"this_property": ["Our DFT code, r²SCAN single point (30 atoms, 36 k-points): 14 s on 4 vCPUs (Intel Xeon).", "Our DFT code, HSE06 single point with band energies (30 atoms, 36 k-points, bands at 2 k-points): 3.5 min on 16 vCPUs (Intel Xeon).", "Our DFT code, r²SCAN single point with band energies (30 atoms, 54 k-points, bands at 4 k-points): 11 s on 4 vCPUs (Intel Xeon 6975P-C).", "Our DFT code, r²SCAN DFPT Γ-point phonons, permittivity and Born charges with their ground state (30 atoms, 36 k-points, further k-points of its own for the field's response): 2.0 min on 16 vCPUs (Intel Xeon).", "pydefect, finite-size charge corrections, 73 runs: 2 to 5 s each on 4 vCPUs, summing to 3.1 min.", "Its runs, timed or not, include those on the perfect crystal, and the semilocal search for the defect's structures."]}}